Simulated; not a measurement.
{"formula": "Sr9Cr5O18", "space_group": "Cmc2_1", "property": "magnetic ordering temperature, exchange couplings and magnons", "method": {"name": "r²SCAN linear response, with a classical Monte Carlo", "program": "The DFT code and UppASD 6.0.2"}, "notes": ["These values belong to the calculated collinear order, which may well not be the real one, and another order would have others.", "The spins are turned slightly, with all the electrons free to relax, and the energy is mapped on E = −Σ J e·e over pairs of unit vectors, so a positive J favours parallel spins.", "The response leaves out the U with which the crystal was relaxed.", "The Curie–Weiss temperature is much rougher than an ordering temperature, and can have the wrong sign where couplings compete.", "A coupling's neighbours are the number of such pairs that an atom of its first site has, on average.", "An element's sites are numbered as they come in the structure.", "The remaining notes are on the crystal's structure and ground state.", "In our tests on oxides, the gap in r²SCAN with a U missed measured ones by 0.5 eV on average, and was about as often too wide as too narrow.", "r²SCAN+U can choose the wrong magnetic order, or give one to a crystal that really has none."], "caution": "Some of these results are doubtful; see the notes after them.", "structure": {"cell": {"a": 30.098, "b": 5.403, "c": 10.797}, "sites": [["Sr", "4a", 0, -0.0115, 0], ["Sr", "8b", 0.0841, 0.0057, 0.247], ["Sr", "8b", 0.0845, 0.4854, 0.0003], ["Sr", "8b", 0.2033, -0.0002, 0.748], ["Sr", "8b", 0.2059, 0.4845, 0.9976], ["Cr", "4a", 0, 0.4343, 0.7811], ["Cr", "8b", 0.1443, 0.0094, 0.4977], ["Cr", "8b", 0.1536, 0.4995, 0.7478], ["O", "4a", 0, 0.1025, 0.7589], ["O", "4a", 0, 0.4773, 0.9466], ["O", "8b", 0.0525, 0.4611, 0.2274], ["O", "8b", 0.0782, 0.0057, 0.4985], ["O", "8b", 0.145, 0.2436, 0.8686], ["O", "8b", 0.1414, 0.2728, 0.6288], ["O", "8b", 0.1412, 0.2745, 0.3671], ["O", "8b", 0.1461, 0.2444, 0.1263], ["O", "8b", 0.2117, 0.0292, 0.497], ["O", "8b", 0.2129, 0.4987, 0.7483]], "relaxed_in": "r²SCAN+U (U = 1 eV on Cr)", "starting_structure": "a calculated one from the Materials Project"}, "values": {"curie_temperature_K": 66, "mean_field_temperature_K": 156, "curie_weiss_temperature_K": -100, "model_keeps_the_order": true, "magnon_bandwidth_meV": null, "mean_spins_with_what_they_induce_μB": {"Cr1": 1.99, "Cr2": 2.93, "Cr3": 1.94}, "chief_couplings": [{"pair": "Cr2–Cr3", "distance_Å": 3.79, "neighbours": 1, "spins": "opposed", "J_meV": -1.6}, {"pair": "Cr2–Cr3", "distance_Å": 3.79, "neighbours": 1, "spins": "opposed", "J_meV": -1.1}, {"pair": "Cr2–Cr3", "distance_Å": 3.87, "neighbours": 2, "spins": "opposed", "J_meV": -16.9}, {"pair": "Cr1–Cr3", "distance_Å": 4.65, "neighbours": 2, "spins": "parallel", "J_meV": 1.2}, {"pair": "Cr2–Cr2", "distance_Å": 5.4, "neighbours": 4, "spins": "parallel", "J_meV": -0.31}, {"pair": "Cr2–Cr2", "distance_Å": 6.91, "neighbours": 2, "spins": "parallel", "J_meV": -0.24}, {"pair": "Cr2–Cr2", "distance_Å": 7.57, "neighbours": 2, "spins": "parallel", "J_meV": 1.4}, {"pair": "Cr3–Cr3", "distance_Å": 7.64, "neighbours": 4, "spins": "parallel", "J_meV": 1.3}]}, "ground_state": {"method": "r²SCAN+U", "program": "dft", "energy_above_hull_meV_per_atom": 0, "magnetic_order": "ferrimagnetic", "kind_of_order_is_decided_in_this_method": false}, "notes_on_the_results": {"notes": ["In this calculation it is an insulator, with a gap of 0.28 eV. That is judged on a k-mesh, between whose points so narrow a gap may close.", "All of one atom's couplings add up to: Cr1 +1.76, Cr2 +36.7, Cr3 +43.1 meV. In such a sum each counts as positive where it favours this order. The model fades them out between 7 and 14 Å, and each sum is of the faded ones, though the chief couplings are given whole. In the model, parallel spins lie 29 meV per spin above this order, with the structure held.", "Cooled in UppASD, the model ends in another collinear order, 0.24 meV per spin below this order. That gain is only 1.5% of the cooled state's energy. In that state the Cr2–Cr3 pairs at 6.65 Å that are opposed in this order have a mean cosine of +1.00, and the Cr2–Cr2 pairs at 6.91 Å that are parallel in this order have a mean cosine of −1.00. It differs only in how its layers are stacked, so it counts as the same. But the DFT code, with all the couplings that its k-mesh gives and none faded out, warned that the order is unstable. So it is doubtful that the order holds, though the model keeps it.", "In one direction its order has next to no stiffness, since its layers or chains are hardly coupled or since couplings cancel, and a lone layer or chain of such spins never quite orders. So the Monte Carlo's figure is only an estimate: the temperature at which the order spreads across the finite sample that was simulated, or across one of its layers. Whether and where the real crystal orders would depend on its anisotropy and on quantum fluctuations, which are left out.", "Since this order isn't stable in the model, it has no magnons.", "The response is on a k-mesh of 36 points, with a smearing of 0.05 eV.", "With the same couplings, quantum spins that all had one S would have mean-field and Curie–Weiss temperatures (S + 1)/S times as large as these classical ones. But the model's moments differ in size, and if the real spins do too, no such factor holds.", "For Cr, Mn, Fe and Ni, r²SCAN's couplings are usually too strong (judging by Alaei et al., arXiv:2504.15764). Classical spins order too low, which partly hides that in the temperature.", "The remaining notes are on the crystal's structure and ground state.", "The magnetic order is undecided, since the lowest states are too close to rank with confidence."]}, "run_times": {"this_property": ["r²SCAN single point (64 atoms, 20 k-points, spin-polarised, light settings): 1.8 min on 16 vCPUs (AMD EPYC).", "r²SCAN single point with exchange couplings (64 atoms, 36 k-points, spin-polarised): 9.7 min on 60 vCPUs (Intel Xeon).", "UppASD, classical Heisenberg Monte Carlo temperature scan with the model's ground state (10 spins and 632 couplings per cell, supercells of some thousands of spins): 11 min on 2 vCPUs (AMD EPYC).", "Together these used 10 vCPU-hours."]}}